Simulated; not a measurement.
{"formula": "BiCo3O8", "space_group": "P2_1", "property": "orbital make-up of the electronic states", "method": {"name": "r²SCAN+U (U = 2.3 eV on Co), with Löwdin's projections of the states", "program": "our DFT code", "known_error": "In our tests on eleven compounds of Cr to Ni, VASP's U, which acts on other orbitals than our DFT code's, gave the d states 1 to 9 points more of the valence edge, in one made the lowest empty state another band's, and moved the d states' centre up by up to 0.4 eV and the anion's p down by up to 0.6 in the five where those were compared, while another choice of orbitals often changes a share by 10 to 60% of itself."}, "notes": ["Our DFT code projects the states on free atoms' orbitals, made orthogonal by Löwdin's method, and our own script averages over energy, so counts and shares are approximate.", "A shell's centre is the mean energy of the middle 80% of its filled states, over all its element's atoms, and its marks are the means around their 10% and 90% points. Its count includes its share of the bonds, so a formally empty shell has one too.", "What a shell has below the lowest energy that is counted, as in the 2s bands of N, O and F, is left out, so its count can be short.", "Energies are from the valence-band top, and states are counted down to −12 eV, or −17 for Bi 6s. A shell may have gaps between its marks, so its centre is a mean and needn't be a level. Weight in a distant band can pull a mark far out, and the centre too.", "The U lowers the filled states of the shell that it acts on and raises the empty ones, so these figures depend on its size.", "The shares of the highest filled and the lowest empty state are means over any states that are degenerate with them. Those within 0.3 eV can differ, since a flatter band nearby can outweigh that state.", "The rest of the states lies in shells that aren't named, such as most elements' outer s, or in no orbital, as between the atoms. Most metals' empty p shells aren't projected on, so their neighbours' counts and shares take in part of that weight.", "These states are calculated without spin–orbit coupling, which would split Bi 6p.", "The remaining notes are on the crystal's structure and ground state.", "In our tests on oxides, the gap in r²SCAN with a U missed measured ones by 0.5 eV on average, and was about as often too wide as too narrow.", "r²SCAN+U can choose the wrong magnetic order, or give one to a crystal that really has none."], "caution": "The crystal's structure or ground state is in some doubt; see the notes after the results.", "values": {"filled_shells": {"Bi 6s": {"electrons_per_atom": 1.2, "centre_eV": -9.02, "lower_mark_eV": -9.6, "upper_mark_eV": -3.6}, "Bi 6p": {"electrons_per_atom": 1.0, "centre_eV": -4.37, "lower_mark_eV": -6.0, "upper_mark_eV": -1.5}, "Co 3d": {"electrons_per_atom": 7.0, "centre_eV": -3.07, "lower_mark_eV": -5.8, "upper_mark_eV": -0.5}, "O 2p": {"electrons_per_atom": 4.8, "centre_eV": -3.01, "lower_mark_eV": -5.6, "upper_mark_eV": -0.7}}, "shares_within_0.3_eV_of_the_valence_band_top_percent": {"O 2p": 51, "Co 3d": 46, "the rest": 2}, "shares_within_0.3_eV_of_the_conduction_band_bottom_percent": {"Co 3d": 76, "O 2p": 22, "the rest": 2}, "shares_of_the_highest_filled_state_percent": {"O 2p": 51, "Co 3d": 47, "the rest": 2}, "shares_of_the_lowest_empty_state_percent": {"Co 3d": 75, "O 2p": 22, "Bi 6s": 1, "the rest": 2}}, "structure": {"cell": {"a": 8.228, "b": 8.207, "c": 8.278, "beta": 90.16}, "sites": [["Bi", "2a", 0.122, 0, 0.1277], ["Bi", "2a", 0.3725, 0.7492, 0.621], ["Co", "2a", 0.1019, 0.7222, 0.3729], ["Co", "2a", 0.1244, 0.4787, 0.6036], ["Co", "2a", 0.1465, 0.2476, 0.8522], ["Co", "2a", 0.3531, 0.4984, 0.3526], ["Co", "2a", 0.3754, 0.2712, 0.1042], ["Co", "2a", 0.3963, 0.0179, 0.8769], ["O", "2a", 0.0778, 0.7363, 0.1424], ["O", "2a", 0.1048, 0.9533, 0.3811], ["O", "2a", 0.1129, 0.7063, 0.5996], ["O", "2a", 0.1223, 0.2475, 0.6327], ["O", "2a", 0.1237, 0.5029, 0.3773], ["O", "2a", 0.1354, 0.4754, 0.8324], ["O", "2a", 0.1461, 0.2592, 0.0804], ["O", "2a", 0.1694, 0.016, 0.8688], ["O", "2a", 0.3281, 0.7268, 0.3617], ["O", "2a", 0.3513, 0.4906, 0.5792], ["O", "2a", 0.3662, 0.2688, 0.3278], ["O", "2a", 0.3728, 0.2439, 0.8795], ["O", "2a", 0.3808, 0.4935, 0.1219], ["O", "2a", 0.383, 0.0434, 0.1057], ["O", "2a", 0.3954, 0.7924, 0.8852], ["O", "2a", 0.4176, 0.0075, 0.651]], "relaxed_in": "r²SCAN+U (U = 2.3 eV on Co)", "starting_structure": "a calculated one from the Materials Project"}, "ground_state": {"method": "r²SCAN+U", "program": "our DFT code", "energy_above_hull_meV_per_atom": 189, "magnetic_order": "antiferromagnetic"}, "notes_on_the_results": {"notes": ["The remaining notes are on the crystal's structure and ground state.", "The crystal's structure is within 0.1 Å of space group P4_1.", "Another structure of this formula, one from the Materials Project in space group P4_32_12, lies 6 meV per atom below the crystal.", "The electrons with a U may settle in several states, and this is the lowest that a search found in this cell."]}, "run_times": {"this_property": ["Our DFT code, r²SCAN+U single point with density of states (48 atoms, 3×3×3 k-mesh, 7×7×7 k-mesh for the density of states, spin-polarised): 25 min on 16 vCPUs (Intel Xeon)."]}}